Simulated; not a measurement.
{"formula": "Sr2SnS4", "space_group": "Ama2", "property": "point defect", "of": {"defect": "Sr vacancy", "site": ["Sr", "4b", 0.25, 0.1912, 0.4607]}, "method": {"name": "HSE06 supercell at one k-point, with the atoms held where r²SCAN+rVV10 left them after a search in PBEsol, and corrected for its size", "program": "VASP 6.6.1, with our DFT code for the band gap and the permittivities, and pydefect 0.10.1 for the correction"}, "notes": ["Charges from +4 to −2 were calculated, in a supercell of 56 atoms whose images lie 12.3 Å apart. There, at one mean-value k-point, away from Γ, VASP relaxed 52 defect structures with PBEsol, and then, with r²SCAN+rVV10, the best at each charge that the defect held. A relaxation stops, often at its first step in the second functional, once it is predicted to gain under 4 meV more in the first or 8 meV in the second, and that gain is counted. One that runs out of steps may have up to 50 meV left. The size correction (after Kumagai and Oba) uses a static permittivity of 10.5 to 11.2 by axis. Of two sites it is on the one that is lowest at a charge of −2, by 0.27 eV in PBEsol. Its other charges were started only there, and on another site its levels may differ.", "Only the nearest neighbours are listed, so longer bonds may be left out.", "The remaining notes are on the crystal's structure and ground state.", "The gap in r²SCAN+rVV10 is typically 20 to 30% too narrow, by our tests."], "caution": "Some of these results are doubtful; see the notes after them.", "values": {"host_band_gap_eV": 3.61, "stable_charges": null, "transition_levels": [{"charges": "+4/+2", "above_valence_band_eV": null, "below_conduction_band_eV": null}, {"charges": "+2/0", "above_valence_band_eV": null, "below_conduction_band_eV": null}, {"charges": "0/-2", "above_valence_band_eV": 1.29, "below_conduction_band_eV": 2.32}]}, "structure": {"cell": {"a": 9.981, "b": 10.312, "c": 7.269}, "sites": [["Sr", "4a", 0, 0, 0], ["Sr", "4b", 0.25, 0.1912, 0.4607], ["Sn", "4b", 0.25, 0.2773, 0.9725], ["S", "4b", 0.25, 0.0701, 0.8145], ["S", "4b", 0.25, 0.4396, 0.7378], ["S", "8c", 0.0546, 0.2742, 0.1646]], "relaxed_in": "r²SCAN+rVV10", "starting_structure": "a measured one from the Crystallography Open Database"}, "ground_state": {"method": "r²SCAN+rVV10", "program": "our DFT code", "energy_above_hull_meV_per_atom": 20, "magnetic_order": "none"}, "notes_on_the_results": {"notes": ["VASP then ran HSE06 on six of the defect's structures and on the perfect cell, with the atoms held. Those are the states that were stable in r²SCAN or might become so, and the hybrid hasn't tested any other charge. The valence-band top is the perfect cell's highest level, moved by r²SCAN's step from its k-point to the true top, and the gap of 3.6 eV is HSE06's by our DFT code. These values leave out spin–orbit coupling, which narrows the ground state's gap by 0.02 eV.", "As the Fermi level rises through the gap, the defect's charge seems to go from +4 to +2, then 0, then −2. (+4/+2) isn't settled: at a charge of +3, its electron might trap itself in so polar a crystal, and no distortion that would trap it was calculated. Whatever that state's energy, the charges +4 and +2 cross 0.20 eV above the valence-band top and 3.41 eV below the conduction-band bottom. The charge of +2 may not be stable at all, since the state at a charge of +3 may lie lower. (+2/0) isn't settled: at a charge of +1, its electron might trap itself in so polar a crystal, and no distortion that would trap it was calculated. Whatever that state's energy, the charges +2 and 0 cross 0.65 eV above the valence-band top and 2.96 eV below the conduction-band bottom. The charge of 0 may not be stable at all, since the state at a charge of +1 may lie lower. (0/−2) lies 1.29 eV above the valence-band top and 2.32 eV below the conduction-band bottom. It takes more than one electron at once (negative U), and there the charge −1 lies 0.40 eV higher.", "Counting from the valence-band top, the study from r²SCAN+rVV10's energies, in the same gap, has (+4/+2) unsettled at 0.10 eV; (+2/0) unsettled at 0.58 eV; (0/−2) at 1.20 eV.", "At a charge of −2, its 7 nearest S (at first 2.86 to 3.40 Å away) move by up to 0.2 Å outwards and 0.2 Å inwards. At a charge of 0, one S atom nearby moves 1.7 Å, and then has 1 S at 2.09 Å. At a charge of +2, one S atom nearby moves 2.4 Å towards the site, and then has 2 S at 2.05 to 2.08 Å. At a charge of +4, one S atom nearby moves 2.3 Å towards the site, and then has 2 S at 2.05 to 2.08 Å, while one other S atom moves 1.4 Å, and 5 atoms have between them formed 3 S–S bonds of 2.05 to 2.08 Å.", "At a charge of +4 and +2 at least one starting structure didn't settle, or rearranged the whole cell, and is left out. At a charge of 0 or above, the vacancy's holes can bond the anions around it in many ways. So further starting structures brought those anions together, or moved one towards the empty site. The most promising new structures, if any, were also relaxed in r²SCAN+rVV10, and count where it finds them clearly lower. A still lower one isn't ruled out.", "The study in r²SCAN has these doubts, which the hybrid hasn't tested. With the Fermi level at the valence-band top, Sn on Sr's site and a distant vacancy of Sn together cost 2.3 eV less, so there this vacancy may turn into such a pair.", "HSE06 often makes so wide a gap too narrow, by a few tenths of an eV or, in the widest, by over 2 eV, so levels may lie further from one edge or both than is given, and one just inside the true gap may be missed."], "on_the_method": {"known_error": "This sort of defect wasn't checked systematically, but donors' levels deeper than 0.1 eV were 0.3 eV from measured ones on average, and anion vacancies' 0.5 eV."}}, "run_times": {"this_property": ["Our DFT code, r²SCAN single point, 2 runs (14 atoms): 14 s (32 k-points) and 26 s (108 k-points) on 4 vCPUs (AMD EPYC).", "Our DFT code, r²SCAN single point with band energies (14 atoms, 32 k-points, bands at 55 k-points): 16 s on 16 vCPUs (AMD EPYC).", "Our DFT code, r²SCAN single point with band energies (14 atoms, 32 k-points, bands at 15 k-points): 21 s on 4 vCPUs (AMD EPYC).", "Our DFT code, HSE06 single point with band energies (14 atoms, 18 k-points, bands at 2 k-points): 54 s on 16 vCPUs (AMD EPYC).", "Our DFT code, r²SCAN single point with band energies (14 atoms, 63 k-points, bands at 4 k-points): 15 s on 4 vCPUs (AMD EPYC).", "Our DFT code, r²SCAN DFPT Γ-point phonons, permittivity and Born charges with their ground state (14 atoms, 32 k-points, further k-points of its own for the field's response): 35 s on 16 vCPUs (AMD EPYC).", "pydefect, finite-size charge corrections, 61 runs: 2 to 3 s each on 4 vCPUs, summing to 2.2 min.", "Its runs, timed or not, include those on the perfect crystal, and the semilocal search for the defect's structures."]}}